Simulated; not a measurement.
{"property": "XPS core-level shifts at a defect", "host": "hafnon, HfSiO₄", "formula": "HfSiO4", "space_group": "I4_1/amd", "defect": "a vacancy of Hf", "symbol": "v_Hf(0)", "charge": 0, "series": ["Core-level shifts of the host's atoms around native defects in hafnon, HfSiO₄"], "method": "Every value is calculated by DFT, and not measured, in the plane-wave PAW program VASP 6.6.1. The cell has 180 sites, on a lattice from r²SCAN in our DFT code, with one mean-value k-point, a cutoff of 410 eV and the PAW files Hf_sv_GW, O and Si_GW. The start is the lowest state of this charge in an earlier search of many sites, shapes and spins, in r²SCAN and HSE06. Its relaxation is in the meta-GGA r²SCAN, as a closed shell. That state's bonds, charges and core levels are used to choose at most three atoms, within 5.5 Å of the defect. On that structure, r²SCAN, the screened hybrid HSE06 and the GGA PBEsol give each one's binding energy as the difference of two total energies (ΔSCF), without and with a whole core hole. Its electron leaves the cell, the valence electrons relax, and the atoms and the other core electrons are held. The hole has no spin, and there is no spin–orbit coupling. Such an energy holds a constant of the PAW file, so only its shift is given, from a reference in the same supercell. Our own code aligns each cell with the perfect one by its far atoms' core levels, and takes out the potential of a charged defect's images, as Kumagai and Oba's point charges (Phys. Rev. B 89, 195205) in the crystal's calculated static permittivity. Bader charges are from critic2, with the smooth valence density summed in the whole density's basins, so they can differ from all-electron ones. The warm-ups start from neutral atoms' density, which in a charged cell draws a harmless warning from VASP's mixer (BRMIX).", "definitions": "A positive shift is to a higher binding energy. It's that between two peaks of one sample, with one Fermi level, in the limit of few defects. A defect that moves the Fermi level also moves all the peaks together, which isn't counted. A charged defect's own potential is counted, with no screening by free carriers or by a nearby defect of the other sign. The initial-state part is from the Kohn–Sham core level in the ground state, and the screening part is the rest, which is negative where the electrons screen the hole better than at the reference. The final state is the one that an SCF with a closed shell reached, and there are no satellites, widths or intensities. Few atoms lie beside a dilute defect, so a shift doesn't show that its peak could be seen. A small v is a vacancy.", "lab_check": "This method missed its lab check, whose mark was a mean miss of 25%. On 36 shifts of a host's atom with one or two known bonds changed, r²SCAN's mean miss was 0.63 eV, or 56% of the measured shifts' mean size (59% in HSE06 and 52% in PBEsol). Of the 34 that were measured at 0.3 eV or more, it gave 33 the right sign and 1 almost no shift, but it gave the smaller shift of Si–H in silicon the wrong sign. All are lines of O, C, Si, Ge or As, so no metal's line was checked, and none was measured at a lone defect in a bulk crystal. They are of the same bond at a surface, at an interface or in a film, where its strain, screening and charge differ. Our shift was too large in 13 of the 14 where our defect was charged (mostly O–H), and too small in 15 of the 22 where it was neutral. On 6 shifts between two forms of a guest, mostly in heavily doped or implanted samples, r²SCAN's mean miss was 2.55 eV (89%), with every sign right. Most of that miss is from two shifts in SiO₂ between forms of opposite charge, which it made about 2.5 times too large.", "known_error": "In our tests in r²SCAN, a cell about twice as large moved 35 shifts at 16 charged defects by a mean 0.02 eV (1.5% of their mean size) and at most 0.08, and 12 shifts at 6 neutral ones by a mean 0.04 eV (6%) and at most 0.15, at a deep defect in silicon. A cutoff of 600 eV with harder PAW files for the light elements moved 20 shifts by a mean 0.01 eV (0.7%). Like atoms' core levels in the perfect cells differ by up to 0.04 eV, and mostly by under 0.01, so a shift of under 0.1 eV means little. Searching 61 defects again, with three times the random moves, found a lower state at 7 of their 183 stable charges (4%).", "notes": ["In our tests on a few gas molecules, this PAW file for Hf, with its frozen core, made Hf 4f shifts from the HfO₂ molecule's line about 0.3 eV (19%) larger than all-electron ΔSCF's in PySCF."], "lines": [{"line": "O 1s", "atom": "O1", "which": "the O whose bonds the defect changes most, or one of several such, which is on or near a site of its own, 1.9 Å from the nearest part of the defect", "neighbours_in_r²SCAN": "1 O at 1.49 Å and 1 Si at 1.70 Å", "Bader_charge_in_r²SCAN_e": -0.78, "against": "the line of O in the perfect crystal", "note": "With the hole the lowest empty level lies only 0.07 eV in r²SCAN and 0.10 eV in PBEsol above the highest filled one, at this k-point. So some charge may have fallen towards that hole, or another final state may lie close by, and this shift is less sure.", "shift_eV": {"r²SCAN": 1.81, "HSE06": 2.07, "PBEsol": 1.64}, "agreement_between_methods": "The three methods agree on the sign. They span 0.43 eV, or 23% of their mean size.", "parts_in_r²SCAN_eV": {"initial_state": 2.01, "screening": -0.2}, "alignment_and_images_included_in_r²SCAN_eV": -0.2, "reference_sites_in_r²SCAN": [{"neighbours": "1 Si at 1.62 Å and 2 Hf at 2.12 to 2.26 Å", "Bader_charge_e": -1.48}]}, {"line": "Hf 4f", "atom": "Hf17", "which": "the Hf whose bonds the defect changes most, or one of several such, which is on or near a site of its own, 3.7 Å from the nearest part of the defect", "neighbours_in_r²SCAN": "7 O at 1.97 to 2.23 Å", "Bader_charge_in_r²SCAN_e": 2.71, "against": "the line of Hf in the perfect crystal", "shift_eV": {"r²SCAN": -0.31, "HSE06": -0.32, "PBEsol": -0.29}, "agreement_between_methods": "The three methods agree on the sign. They span 0.03 eV, or 10% of their mean size.", "parts_in_r²SCAN_eV": {"initial_state": -0.39, "screening": 0.08}, "alignment_and_images_included_in_r²SCAN_eV": -0.2, "reference_sites_in_r²SCAN": [{"neighbours": "8 O at 2.12 to 2.26 Å", "Bader_charge_e": 2.74}]}, {"line": "O 1s", "atom": "O5", "which": "of the O at and around the defect, the one with the largest initial-state shift, which is on or near a site of its own, 2.3 Å from the nearest part of the defect", "neighbours_in_r²SCAN": "1 O at 1.49 Å, 1 Si at 1.71 Å and 1 Hf at 2.35 Å", "Bader_charge_in_r²SCAN_e": -0.84, "against": "the line of O in the perfect crystal", "note": "With the hole the lowest empty level lies only 0.04 eV in r²SCAN and 0.04 eV in PBEsol above the highest filled one, at this k-point, and the far atoms feel only part of the charge that they do of a hole in the perfect crystal (73% in PBEsol). So some charge may have fallen towards that hole, or another final state may lie close by, and this shift is less sure.", "shift_eV": {"r²SCAN": 2.25, "HSE06": 2.44, "PBEsol": 2.13}, "agreement_between_methods": "The three methods agree on the sign. They span 0.31 eV, or 14% of their mean size.", "parts_in_r²SCAN_eV": {"initial_state": 2.47, "screening": -0.22}, "alignment_and_images_included_in_r²SCAN_eV": -0.2, "reference_sites_in_r²SCAN": [{"neighbours": "1 Si at 1.62 Å and 2 Hf at 2.12 to 2.26 Å", "Bader_charge_e": -1.48}]}], "structure_in_r²SCAN": {"shape": "An 8-fold site of Hf is empty. Of the host's other atoms, these have drawn together: O–O from 2.83 to 1.49 Å and O–O from 2.83 to 1.49 Å. Of the host's other atoms, these have drawn apart: O–Hf from 2.26 to 3.16 Å.", "largest_force_eV_per_Å": 0.03, "triplet_above_the_closed_shell_at_this_structure_and_k_point_eV": 3.22, "nearest_and_most_shifted_atoms": {"columns": "atom, x, y and z (Å from the defect's middle), Bader charge (e), and initial-state shift (eV; Hf 4f, O 1s and Si 2p) from its own site in the perfect crystal, or for one of the defect's own atoms from its reference", "rows": ["O1 1.570 0.400 0.976 -0.78 +2.01", "O2 -0.402 -1.594 -0.982 -0.79 +2.03", "O3 -0.033 2.173 -0.339 -1.43 -1.33", "O4 -2.180 0.029 0.348 -1.43 -1.31", "O5 0.614 1.058 1.910 -0.84 +2.47", "O6 -1.063 -0.634 -1.912 -0.84 +2.47", "O7 1.424 0.039 -2.049 -1.45 -0.71", "O8 -0.044 -1.439 2.055 -1.45 -0.71", "Si9 0.084 -0.173 2.977 +3.18 +0.17", "Si10 0.166 -0.100 -2.980 +3.18 +0.17", "Si11 3.112 0.097 1.626 +3.17 +0.20", "Si12 -0.096 -3.134 -1.634 +3.17 +0.24", "Hf13 0.031 3.277 1.395 +2.72 -0.07", "Hf14 -3.285 -0.032 -1.388 +2.72 -0.07", "Si15 0.004 3.295 -1.466 +3.18 -0.56", "Si16 -3.303 -0.003 1.474 +3.18 -0.53", "Hf17 3.340 0.020 -1.612 +2.71 -0.39"]}, "primitive_cell_Å": ["3.2906 3.2906 2.9854", "-3.2906 -3.2906 2.9854", "3.2906 -3.2906 -2.9854"], "supercell_matrix": [[3, 1, 1], [-1, 0, 2], [-2, -3, -2]], "nearest_image_Å": 13.7}, "run_times": ["r²SCAN relaxation in VASP, with core levels and a triplet's single point (179 atoms): 1,559 s on 16 vCPUs (Intel Xeon).", "r²SCAN relaxation of the perfect cell in VASP, with core levels (180 atoms): 632 s on 16 vCPUs (AMD EPYC).", "r²SCAN single point in VASP, and its Bader charges in critic2, 2 runs (179 to 180 atoms): 389 to 442 s each on 16 vCPUs (AMD EPYC, Intel Xeon).", "r²SCAN single points without a core hole and with each, in VASP, from a semilocal warm-up, 3 runs (179 to 180 atoms): 908 to 1,796 s each on 16 vCPUs (AMD EPYC).", "HSE06 single point without a core hole, in VASP, from a semilocal warm-up, 2 runs (179 to 180 atoms): 2,165 to 2,858 s each on 16 vCPUs (AMD EPYC).", "HSE06 single point with a core hole, in VASP, from a semilocal warm-up, 5 runs (179 to 180 atoms): 2,060 to 2,516 s each on 16 vCPUs (AMD EPYC).", "PBEsol single points without a core hole and with each, in VASP, from a semilocal warm-up, 3 runs (179 to 180 atoms): 298 to 1,864 s each on 16 vCPUs (AMD EPYC).", "PBEsol single point without a core hole, in VASP, from a semilocal warm-up (180 atoms): 259 s on 16 vCPUs (AMD EPYC)."]}